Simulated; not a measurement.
{"film": "amorphous Ga–Zn oxide (Ga:Zn = 1:1)", "defect": "one H in an oxygen vacancy", "method": "Plane-wave PAW DFT in VASP 6.6.1, with the potentials In_d, Ga_d_GW, Zn, O and H, at 450 eV, in a periodic amorphous cell of about 72 metal atoms, made self-consistent at the one k-point (¼, ¼, ¼). Each run begins with a rough one in PBEsol, which in a charged cell gives a BRMIX warning, as it starts from neutral atoms. Every run is a single point at a structure that r²SCAN relaxed in our DFT code, in a cell that a learned potential had quenched. A defect's structure is a minimum from a search about one site. It needn't be the lowest there, nor its charge the stable one. The cell has one defect for about 100 O, and a uniform background cancels any charge. Its O are matched to the perfect film's by the least movement, which also names any vacant site, and a distance from the defect is from the nearest of that site and its H. r²SCAN and LAK are meta-GGAs, and HSE06 is a screened hybrid. A quadrupole coupling, as NMR sees it, is C_Q = eQV_zz/h, where V_zz is the largest principal value in size of the electric field gradient at the nucleus, with the atoms at rest and no spin. η is that tensor's asymmetry, from 0 to 1, and near 1 the sign of C_Q means little. Q is 2.85783 for ²H, −25.58 for ¹⁷O, 772 for ¹¹⁵In, 107 for ⁷¹Ga and 122 for ⁶⁷Zn, in mb (Pyykkö, Mol. Phys. 116, 1328, 2018), the last good to 8%. The cores are frozen, so their polarisation is left out. The atoms described are any H, any hydroxyl's O, the nearest metal to any H on metal and, where electrons are trapped, the nearby metal or pair of metals whose spheres gain most s electrons in r²SCAN. Beside an H, those must also match the metals that hold the electrons in our DFT code. If that leaves no O or no metal, the most changed one is added, which is that within 4 Å whose 1s level the defect moves most, up or down. In, Ga and Zn count as bonded to O within 2.65, 2.35 and 2.5 Å, and to H within 2.45, 2.2 and 2.25, and H to O within 1.3.", "film's_making": "The film is modelled by 8 cubic, periodic and stoichiometric cells of 162 atoms, with no surface and no hydrogen of their own. A learned potential cooled each from a melt, at 10 K/ps from 1,900 to 700 K, at no pressure. r²SCAN relaxed the cells to zero pressure, though a cube keeps a shear stress of about 1 GPa, and aged them: it put a vacancy (neutral, and +2) or a proton at each O, or a hydride beside each metal atom, relaxed, undid that and relaxed again, and kept any form that was over 0.04 eV lower with no O–O or metal–metal bond. A wider search can still find lower ones. A sputtered or ALD film isn't made so, and its structure may differ.", "known_errors": "Against PySCF's r²SCAN with all electrons in 11 small molecules, the gradients at In, Ga and Zn were on average 10 to 12% too small with the usual potentials, and 2 to 4% with semicore ones, which free the next s and p shells. With either they were about 4% too small at O, and 3% too large at H. In four cells of amorphous InGaZnO₄, semicore potentials raised In's by 10%, Ga's by 9% and Zn's by 4%. No value here is corrected for that. In five defects' cells with the usual potentials, a cutoff of 600 eV or four k-points moved an element's in r²SCAN by under 1% on average. No larger cell was tried, and no second code has repeated a film.", "lab_check": "Against seven measured couplings of Zn, Ga and O in crystalline oxides and hydroxides, r²SCAN's median miss was 20%, which misses our bar of 15%, LAK's 20% and HSE06's 18%. r²SCAN's were 20 to 26% too small at three Ga, 43% at the one Zn, and up to 17% too large at three O. With semicore potentials, which we tried afterwards, its median miss was 18%. We found none at In or H, or in a film.", "series": "Quadrupole couplings: single H atoms in oxygen vacancies in amorphous Ga–Zn oxide (Ga:Zn = 1:1)", "cell": {"name": "cell 4, site 106", "atoms_with_no_defect": "Ga36 Zn36 O90", "side_Å": 12.64, "film's_density_g/cm³": 5.17}, "charge": "+1", "hydrogen_is": "H on metal", "metals_about_the_vacant_site_in_the_perfect_film": "GaZn2", "atoms_within_4_Å_of_the_defect_or_described_below,_by_their_numbers_in_this_cell,_xyz_in_Å": "the vacant site: 0.01 0.25 0.30; H 161: 0.00 0.00 0.00; Zn 36: 1.61 0.46 -0.14; Zn 38: -0.66 -1.37 -0.70; O 141: -0.64 2.98 0.48; O 84: -2.09 0.91 2.15; Ga 24: -0.95 2.29 2.12; O 117: 2.67 -1.03 -0.51; O 103: 1.47 2.10 -1.46; Ga 33: -0.26 2.81 -1.32; O 128: -2.03 -1.90 1.27; O 122: -2.35 -1.21 -1.66; O 143: 2.87 1.51 1.08; O 73: 0.13 -2.04 -2.57; O 83: 0.65 2.10 3.01; O 106: -0.20 -3.35 -0.20; Ga 3: -3.14 -0.45 1.46; O 104: -1.37 1.97 -2.53; Zn 50: -2.72 0.51 -2.38; Ga 26: 2.21 2.75 2.33", "nuclei": [{"nucleus": "²H of atom 161", "is": "an H on metal", "neighbours_(and_how_many_O_each_metal_has)": "Zn at 1.67 Å (4 O), Zn at 1.68 Å (3 O); nearest O at 2.90 and 2.95 Å", "C_Q_MHz": {"r²SCAN": 0.064, "LAK": 0.066, "HSE06": 0.066}, "η": {"r²SCAN": 0.38, "LAK": 0.38, "HSE06": 0.38}}, {"nucleus": "¹⁷O of atom 83", "is": "the most changed O within 4 Å", "neighbours_(and_how_many_O_each_metal_has)": "Ga at 1.83 Å (4 O), Ga at 1.84 Å (4 O), Ga at 1.93 Å (4 O)", "from_the_defect_Å": 3.35, "in_the_perfect_film": "Ga at 1.84 Å (4 O), Ga at 1.88 Å (4 O), Ga at 1.93 Å (4 O)", "moved_from_there_Å": 0.2, "in_the_perfect_film_in_r²SCAN": {"C_Q_MHz": 6.05, "η": 0.2}, "C_Q_MHz": {"r²SCAN": 4.21, "LAK": 3.81, "HSE06": 4.45}, "η": {"r²SCAN": 0.17, "LAK": 0.16, "HSE06": 0.18}}, {"nucleus": "⁶⁷Zn of atom 38", "is": "the nearest metal to an H on metal", "neighbours": "O at 1.95, 2.09, 2.14 and 2.46 Å; H at 1.67 Å; nearest metal Zn at 2.88 Å", "from_the_defect_Å": 1.67, "in_the_perfect_film": "O at 1.92, 1.98, 2.11, 2.28 and 2.32 Å; nearest metal Zn at 2.82 Å", "moved_from_there_Å": 0.19, "in_the_perfect_film_in_r²SCAN": {"C_Q_MHz": -19.0, "η": 0.99}, "C_Q_MHz": {"r²SCAN": 15.6, "LAK": 16.0, "HSE06": 16.2}, "η": {"r²SCAN": 0.81, "LAK": 0.8, "HSE06": 0.84}}], "other_atoms_within_4_Å": {"columns": "the atom (and its neighbours), its distance from the defect in Å, C_Q in MHz in the perfect film in r²SCAN, the same here in r²SCAN, LAK and HSE06, and η here in r²SCAN", "rows": ["Zn 36 (3 O and 1 H, was 4 O) 1.67 26.3 25.9 26.2 26.7 0.43", "O 141 (Ga2Zn, was Ga2Zn2) 2.81 3.64 -6.03 -5.73 -6.27 0.43", "O 84 (Ga2Zn) 2.88 4.55 -4.75 -4.35 -5.01 0.85", "Ga 24 (4 O) 2.90 -9.9 33.6 33.7 34.8 0.17", "O 117 (GaZn2) 2.90 4.83 4.86 4.58 5.05 0.14", "O 103 (Ga2Zn2) 2.94 3.59 3.32 3.15 3.43 0.42", "Ga 33 (4 O) 3.04 13.2 14.5 14.4 15.0 0.69", "O 128 (GaZn3) 3.06 3.71 3.75 3.45 3.89 0.63", "O 122 (GaZn3) 3.12 2.54 3.14 2.95 3.28 0.67", "O 143 (GaZn3) 3.23 2.33 2.13 1.83 2.29 0.39", "O 73 (GaZn3) 3.28 -3.30 -3.26 -3.12 -3.38 0.42", "O 106 (Ga2Zn2) 3.36 2.75 2.82 2.56 2.96 0.41", "Ga 3 (4 O) 3.42 7.2 9.6 9.7 10.2 0.19", "O 104 (Ga2Zn) 3.49 4.70 4.62 4.36 4.79 0.77", "Zn 50 (4 O) 3.65 35.3 31.8 32.5 32.5 0.41", "Ga 26 (4 O) 3.90 15.0 15.8 15.7 16.2 0.82"]}, "run_times": ["r²SCAN ground state, with core levels and field gradients, in VASP, 2 runs (162 atoms): 352 to 618 s each on 16 vCPUs (AMD EPYC).", "LAK ground state, with core levels and field gradients, in VASP (162 atoms): 692 s on 16 vCPUs (AMD EPYC).", "HSE06 ground state, with core levels and field gradients, in VASP (162 atoms): 2,636 s on 16 vCPUs (AMD EPYC)."]}